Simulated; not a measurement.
{"formula": "MgSeO4", "space_group": "Pnma", "property": "point defect", "of": {"defect": "S on O's site", "site": ["O", "4c", 0.1219, 0.25, 0.7941]}, "method": {"name": "r²SCAN supercell at one k-point, searched from several starting structures in PBEsol, corrected for its size, and set against HSE06's band edges", "program": "VASP 6.6.1, with our DFT code for the band edges and the permittivity, and pydefect 0.10.1 for the correction", "known_error": "This sort of defect wasn't checked systematically, but donors' levels deeper than 0.1 eV were 0.4 eV from measured ones on average, and anion vacancies' 0.6 eV, and localised holes were up to 0.8 eV too deep; formation energies were 0.5 eV off for Schottky and Frenkel pairs, nearly all in halides, and a like calculation of neutral oxygen vacancies was 0.8 eV off."}, "notes": ["The remaining notes are on the crystal's structure and ground state.", "The gap in r²SCAN is typically 20 to 30% too narrow, by our tests."], "caution": "Some of these results are doubtful; see the notes after them.", "values": {"host_band_gap_eV": 5.63, "stable_charges": [2, 1, 0], "further_charges_may_be_stable": true, "transition_levels": [{"charges": "+2/+1", "above_valence_band_eV": null, "below_conduction_band_eV": null}, {"charges": "+1/0", "above_valence_band_eV": 2.05, "below_conduction_band_eV": 3.58, "kind": "hole localised at the defect"}], "formation_energy_with_fermi_level_at_valence_band_top_eV": {"+2": 3.61, "+1": 5.21, "0": 7.25}, "formation_energy_with_fermi_level_in_mid_gap_eV": 7.25, "growth_for_these_energies": {"chemical_potentials_from_elements_at_0_K_eV": {"S": -4.84, "O": -0.44}, "in_equilibrium_with": ["solid MgSeO₃ (structure by analogy)", "solid MgSO₄ from the Materials Project", "solid MgSe₂O₅ from the Materials Project"]}, "unpaired_electrons": {"+2": 0, "+1": 1, "0": 0}, "capture_of_a_carrier": {"charge_before": 1, "captures": "electron", "zero_phonon_line_eV": 3.58, "relaxation_energy_eV": 1.41, "mean_phonon_energy_meV": 56, "huang_rhys_factor": 25.0, "classical_barrier_to_nonradiative_capture_eV": 0.83, "emission_peak_if_radiative_eV": 2.17, "emission_width_at_300_K_eV": 0.74}}, "structure": {"cell": {"a": 9.035, "b": 6.712, "c": 4.918}, "sites": [["Mg", "4a", 0, 0, 0], ["Se", "4c", 0.1808, 0.25, 0.4756], ["O", "4c", 0.1219, 0.25, 0.7941], ["O", "4c", 0.3644, 0.25, 0.4444], ["O", "8d", 0.1247, 0.0467, 0.3281]], "relaxed_in": "r²SCAN", "starting_structure": "a calculated one from the Materials Project"}, "ground_state": {"method": "r²SCAN", "program": "our DFT code", "energy_above_hull_meV_per_atom": 0, "magnetic_order": "none"}, "notes_on_the_results": {"notes": ["Charges from +4 to −2 were calculated, in a supercell of 96 atoms whose images lie 11.3 Å apart. There, at one mean-value k-point, away from Γ, VASP relaxed 26 defect structures with PBEsol, and then, with r²SCAN, the best at each charge that the defect held. A relaxation stops, often at its first step in the second functional, once it is predicted to gain under 4 meV more in the first or 8 meV in the second, and that gain is counted. One that runs out of steps may have up to 50 meV left. The size correction (after Kumagai and Oba) uses a static permittivity of 7.2 to 8.5 by axis. Of three sites it is on the one that is lowest at a charge of 0, by 0.28 and 0.43 eV in PBEsol. Its other charges were started only there, and on another site its levels may differ.", "Aligned by the mean electrostatic potential, HSE06's valence-band top lies 0.87 eV below r²SCAN's, and its conduction-band bottom 0.48 eV above r²SCAN's, whose gap is 4.27 eV with the supercell's settings. Unless it is said below, a deep level stays put while those edges move, so its depth changes by that edge's shift.", "The level (+2/+1) isn't settled, since if the localised hole comes out too deep, it comes out too near the valence band. The crossing (+2/0) doesn't depend on that, and lies 1.82 eV above the valence-band top. At the level (+1/0) the hole is localised on a single S (one with 2 Mg and 1 Se neighbours). Its energy is taken from the orbital that it empties, in the distorted cell with that orbital filled, since r²SCAN would spread it out, and moves with the valence-band top from r²SCAN to HSE06.", "At a charge of 0, it has 1 Se at 2.07 Å and 2 Mg at 2.54 Å, where O had 1 Se at 1.65 Å and 2 Mg at 2.25 Å, and lies 0.5 Å off the site. At a charge of +2, it has 1 O at 1.65 Å, where O had 1 Se at 1.65 Å (of which 1 Se is now 2.26 Å away), and lies 1.3 Å off the site. At a charge of −2, it has 1 Se at 2.08 Å, 1 O at 2.40 Å and 2 Mg at 2.52 Å, where O had 1 Se at 1.65 Å and 2 Mg at 2.25 Å, and lies 0.3 Å off the site, and one O atom has moved 1.5 Å off its site. At a charge of +1 the defect has the localised hole. 61% of its orbital is on one S, with 18% on one O nearby. The S's bond to Se, of 2.07 Å, lengthens by 0.07 Å, and its 2 bonds to Mg, of 2.54 Å, lengthen by between 0.11 and 0.39 Å. The S moves 0.28 Å relative to those neighbours.", "By these energies the crystal can't form from O₂ at 1000 K and 1 bar (−1.10 eV for O), so the growth that needs the least of that gas is taken, whether or not it is the best.", "At a charge of +1 the defect can capture an electron from the conduction-band bottom, which frees 3.58 eV. The atoms then move, by 3.0 amu^½ Å in mass-weighted distance, and give 1.41 eV to phonons, so the emission peaks at 2.17 eV. Of that relaxation, 0.42 eV is the correction for the cell's size, mostly for the ions' polarisation beyond it. The motion and its forces are only those within the cell. By the forces that set off that motion, the phonons' mean energy is 56 meV, and so the Huang–Rhys factor is 25. That makes the band 0.66 eV wide at half its height in the cold, and 0.74 eV at 300 K. The two states' parabolas cross 0.83 eV up, which is the classical barrier to capture without light. Any error in HSE06's gap passes into these energies. Stiff modes rule the phonons' mean energy, so the Huang–Rhys factor is a lower bound. The electron is taken from its band's edge, though by this method it first traps itself in this crystal, by 1.25 eV, which would lower the zero-phonon line by as much. In our tests in GaN, this method's emission peaks were 0.15 to 0.9 eV too low.", "These further numbers aren't settled. States at a charge of +4 and +3 aren't counted, since this method can't put a further, loosely held hole on the same footing as the trapped first one. If they are counted, then by r²SCAN's own states, at +4, +3, +2, +1, 0, −1 and −2, without the trapped one, (+4/+3) lies 0.17 eV above the valence-band top, and (+3/+2) lies 0.93 eV above the valence-band top.", "At a charge of −2, but for the move of the conduction-band bottom to HSE06's, electrons are bound hardly more deeply than in the perfect crystal, if at all, and may lie on the host. So that charge isn't counted. By this method a hole also traps itself in the perfect crystal, by 0.91 eV, so no more than the rest of its depth binds it to the defect. Whether a charge more negative than 0 is stable isn't known, since that turns on an energy that this method can't give.", "These numbers aren't settled, and are only for information. With the Fermi level at the valence-band top, the formation energy came out at 12.53 eV at a charge of −1 and 16.44 eV at −2. Counted from the valence-band top, the runs put the level (+2/+1) at 1.60 eV and the level (0/−2) at 4.59 eV.", "The charge +1 is stable by only 0.22 eV, which is within this method's error, so it may not be stable at all. An electron that might trap itself beside it wasn't sought. Only the nearest neighbours are listed, so longer bonds may be left out. HSE06 often makes so wide a gap too narrow, by a few tenths of an eV or, in the widest, by over 2 eV, so levels may lie further from one edge or both than is given, and one just inside the true gap may be missed. The edges' error also passes into the formation energies of charged states, and of those with a shallow or localised carrier.", "Another form of this crystal is 2 meV per atom lower, so this one may be unstable to a distortion that this supercell can't hold."]}, "run_times": {"this_property": ["Our DFT code, r²SCAN single point (24 atoms, 36 k-points): 13 s on 4 vCPUs (AMD EPYC).", "Our DFT code, HSE06 single point with band energies (24 atoms, 16 k-points, bands at 2 k-points): 80 s on 16 vCPUs (AMD EPYC).", "Our DFT code, r²SCAN single point with band energies (24 atoms, 90 k-points, bands at 4 k-points): 21 s on 4 vCPUs (AMD EPYC).", "Our DFT code, r²SCAN DFPT Γ-point phonons, permittivity and Born charges with their ground state (24 atoms, 36 k-points, further k-points of its own for the field's response): 57 s on 16 vCPUs (AMD EPYC).", "pydefect, finite-size charge corrections, 32 runs: 2 to 4 s each on 4 vCPUs (AMD EPYC), summing to 1.7 min.", "Its runs, timed or not, include those on the perfect crystal, and any on an element, but not those behind its hull of competing phases."]}}